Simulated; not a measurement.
{"formula": "NaCl2F8", "space_group": "C2/c", "property": "Bader charges", "method": {"name": "r²SCAN, with Bader's analysis of the density", "program": "our DFT code", "known_error": "In our tests on over 100 crystals, our DFT code's and VASP's mean charges of an element differed by 0.01 e in the median, and by about 0.3 e at most, in perchlorates, where our DFT code's match a calculation with all the electrons."}, "notes": ["Sites are numbered by element in the order of the structure's list, and are given only where an element's atoms differ by 0.05 e or more.", "A Bader charge is not an oxidation state: in a salt it's usually smaller, and in an alloy it also counts how the atoms share the space.", "Our own script averages the atoms' charges, and gives any maximum of the density on a bond between two like atoms of a non-metal or metalloid to those atoms.", "The remaining notes are on the crystal's structure and ground state.", "r²SCAN can choose the wrong magnetic order, or give one to a crystal that really has none."], "caution": "The crystal's structure or ground state is in some doubt; see the notes after the results.", "values": {"mean_charges_e": {"Na": 0.92, "Cl": 1.43, "F": -0.47}, "charges_of_unlike_sites_e": {"F1": -0.41, "F2": -0.49, "F3": -0.51, "F4": -0.48}, "mean_basin_volumes_Å3": {"Na": 8.8, "Cl": 13.1, "F": 15.8}}, "structure": {"cell": {"a": 6.578, "b": 10.491, "c": 9.919, "beta": 98.52}, "sites": [["Na", "4e", 0, 0.0353, 0.25], ["Cl", "8f", 0.0565, 0.2593, 0.5616], ["F", "8f", 0.0331, 0.3707, 0.0563], ["F", "8f", 0.0569, 0.1374, 0.0498], ["F", "8f", 0.1711, 0.1382, 0.6792], ["F", "8f", 0.1818, 0.3787, 0.6688]], "relaxed_in": "r²SCAN", "starting_structure": "a calculated one from the Alexandria database"}, "ground_state": {"method": "r²SCAN", "program": "our DFT code", "energy_above_hull_meV_per_atom": 71, "magnetic_order": "ferromagnetic", "kind_of_order_is_decided_in_this_method": false}, "notes_on_the_results": {"notes": ["The basins leave out 5% of the cell, where the density is under 0.001 electrons per bohr³.", "The remaining notes are on the crystal's structure and ground state.", "The magnetic order is undecided, since a rougher run with opposed spins, which are slight within the atomic spheres, ended near or below parallel spins and wasn't followed up.", "Where a spin is spread over several atoms, as here, the gap in r²SCAN was typically about half of HSE06's in our tests."]}, "run_times": {"this_property": ["Our DFT code, r²SCAN single point with Bader charges (22 atoms, 147 k-points, spin-polarised): 39 s on 16 vCPUs (Intel Xeon)."]}}